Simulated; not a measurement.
{"formula": "RuZn3", "space_group": "I4/mmm", "property": "magnetic moments under pressure", "method": {"name": "r²SCAN, from cells of slightly less and more volume with the shape and atoms relaxed, at 0 K", "program": "dft", "known_error": "In our tests of r²SCAN on three strongly magnetic metals, the net moment's fall with pressure was within 12% of the measured one in two of them, but three times too small in YFe₂, and in 29 crystals whose d ln m/d ln V was 1 or more, another meta-GGA found no magnetic order in half, and typically differed by a factor of two in the rest."}, "notes": ["The remaining notes are on the crystal's structure and ground state.", "r²SCAN can give a metal moments that are too large, or that the real one lacks, and can choose the wrong order."], "caution": "The crystal's structure or ground state is in some doubt; see the notes after the results.", "structure": {"cell": {"a": 3.717, "c": 15.643}, "sites": [["Ru", "4e", 0, 0, 0.119], ["Zn", "4c", 0, 0.5, 0], ["Zn", "4d", 0, 0.5, 0.25], ["Zn", "4e", 0, 0, 0.3714]], "relaxed_in": "r²SCAN", "starting_structure": "a measured one from the Crystallography Open Database"}, "values": {"log_moment_slope_with_log_volume": 2.14, "hydrostatic_bulk_modulus_GPa": 151}, "ground_state": {"method": "r²SCAN", "program": "dft", "energy_above_hull_meV_per_atom": 0, "magnetic_order": "antiferromagnetic"}, "notes_on_the_results": {"notes": ["With 2% less and more volume (steps of 0.02 in ln V), and the shape and atoms relaxed, in the same magnetic order, the pressure changes by +3.17 and −2.88 GPa, which is a bulk modulus of 151 GPa. Each 1% of volume changes a by 0.33% and c by 0.34%.", "The integral of the spin density's size, which is 0.22 μB per atom, changes by −4.35% when squeezed and by +4.20% when stretched, so d ln m/d ln V is 2.14.", "The remaining notes are on the crystal's structure and ground state.", "Learned potentials relaxed some other structures of this formula and put them higher, and DFT didn't calculate them, so one may still be lower.", "The ground state leaves out spin–orbit coupling, which is strong on Ru, and can change or remove the moments, and with them the order and any gap."]}, "run_times": {"this_property": ["r²SCAN relaxation in a fixed cell, 7 runs (8 atoms, 800 k-points, spin-polarised): from 9 s (1 step) to 31 s (2 steps) on 16 vCPUs (AMD EPYC), summing to 2.4 min."]}}